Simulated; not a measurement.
{"material": "Cmc2₁ MoP₂(010) on P6₃/mmc Ti(10-11)", "family": "joints between two conductors", "design": {"substrate": "Ti", "film": "MoP2", "fit": 1}, "method": "One abrupt interface between two stoichiometric slabs in vacuum, at 0 K, with the film strained to the substrate. Indices are on the axes of each space group's standard setting. Each crystal was relaxed beforehand in r²SCAN+rVV10 in VASP. The learned potential PET-MAD ranked its faces and endings, and with D3 chose the arrangement, and but for magnetic metals and some other magnets set the film's thinning and inner displacements and each slab's far face, which DFT holds as they are. r²SCAN+rVV10 in our DFT code (PAW, 480 eV, dipole correction) relaxed up to 6 Å on each side of the interface, and the same atoms of each slab alone, for up to three pairs of endings. The values are those of the pair with the highest work of separation less the cost of its two cuts, which is the potential's less what the bare slabs gain in DFT.", "check_against_measurements": {"summary": "The works were compared with published values for 30 pairs. The 6 pairs of solid elements, whose values rest on estimated surface energies, were 0.27 J/m² off (root mean square), but the 24 of a metal on a carbide, nitride or boride, mostly measured as liquid drops and then raised by 28% (the median by which the solid metals' calculated surface energies exceed their liquids' measured surface tensions), were 1.3 J/m² too high on average, and their differences hardly beat predicting none (1.15 against 1.26 J/m²). The work functions of 41 faces, nearly all of elements, were 0.31 eV off, and 0.11 eV too low on average. Works between other compounds, and the distance, are unchecked. About a fifth of the library was added after this comparison: most of its magnets, ordered alloys and semimetals, every crystal of over 24 atoms, and those with Pr, Nd or a noble gas.", "properties": {"work of separation": {"bar": "missed, with an error in a change of 1.18 J/m², against a bar of 0.45 and 1.44 for predicting no change", "least_change_taken_as_resolved": "1.45 J/m²"}, "contact potential": {"bar": "missed, with an error in a change of 0.41 eV, against a bar of 0.30 and 0.82 for predicting no change", "least_change_taken_as_resolved": "0.45 eV"}}}, "warnings": ["Nothing tests how far the two crystals would react in time, or whether this interface could be grown. Other faces, endings or oxygen contents can give very different values."], "caution": "Some of these results are doubtful; see the notes after them.", "substrate": {"formula": "Ti", "space_group": "P6_3/mmc", "lattice_lengths_A": [2.93, 2.93, 4.638], "face": "(10-11)", "cells_in_the_ending": 1, "outer_planes_before_relaxing": "Ti, Ti at 0.4 Å, Ti at 2.2 Å, Ti at 2.6 Å", "bare_work_function_eV": 4.04}, "film": {"formula": "MoP2", "space_group": "Cmc2_1", "lattice_lengths_A": [3.156, 11.183, 4.99], "face": "(010)", "cells_in_the_ending": 1, "outer_planes_before_relaxing": "P, MoP at 1.3 Å", "on_the_relaxed_bare_face": "each element's outermost atom lies at a depth of 0.0 Å for P and 1.3 Å for Mo", "note": "The lattice lengths are the unstrained crystal's, and the bare levels the strained film's.", "bare_work_function_eV": 4.95}, "fit": "6 cells of MoP₂(010) on 6 of Ti(10-11), with [10-1] along [1-210], in 92.9 Å² and 180 atoms; the film is strained by −0.2% and −1.5% in the plane and +0.5% along its normal", "values": {"work_of_separation_J_per_m2": 4.43, "shortest_distance_across_A": 2.36, "contact_potential_eV": 0.91}, "standard_errors": {}, "definitions": {"work_of_separation_J_per_m2": "The energy to part the interface into two relaxed slabs, with the film still strained.", "shortest_distance_across_A": "The shortest distance between an atom of the substrate and one of the film.", "contact_potential_eV": "The film's work function less the substrate's, on the bare faces that join."}, "search": ["the learned potential PET-MAD, with D3's dispersion, relaxed 32 placings, and has a work of separation of 5.03 J/m² for this one", "Ti ends, before relaxing and in one cell of its face, in Ti, Ti at 0.4 Å, Ti at 2.2 Å, Ti at 2.6 Å", "MoP₂ ends, before relaxing and in one cell of its face, in P, MoP at 1.3 Å"], "other_endings": [], "bonding": "shortest distance across 2.36 Å (P–Ti, the film's atom first); contacts within 1.17 times their covalent radii and 0.7 Å of both atoms' shortest: P–Ti 32.3 per nm² at 2.36–3.04 Å, Mo–Ti 10.8 per nm² at 3.03–3.19 Å", "structure": {"cell_A": [[-5.86, 0.0, 0.0], [1.465, -15.859, 0.0], [0.0, 0.0, 43.2]], "symbols": "Ti Ti Ti Ti Ti Ti Ti Ti Ti Ti Ti Ti Ti Ti Ti Ti Ti Ti Ti Ti Ti Ti Ti Ti Ti Ti Ti Ti Ti Ti Ti Ti Ti Ti Ti Ti Ti Ti Ti Ti Ti Ti Ti Ti Ti Ti Ti Ti Ti Ti Ti Ti Ti Ti Ti Ti Ti Ti Ti Ti Ti Ti Ti Ti Ti Ti Ti Ti Ti Ti Ti Ti P Mo P P Mo P P Mo P P Mo P P Mo P P Mo P P Mo P P Mo P P Mo P P Mo P P Mo P P Mo P P Mo P P Mo P P Mo P P Mo P P Mo P P Mo P P Mo P P Mo P P Mo P P Mo P P Mo P P Mo P P Mo P P Mo P P Mo P P Mo P P Mo P P Mo P P Mo P P Mo P P Mo P P Mo P P Mo P P Mo P", "substrate_atoms": 72, "positions_from_the_learned_potential_A": [[-2.94, -5.4, 7.4], [-1.48, -7.84, 7.78], [-2.93, -9.56, 9.42], [-2.93, -6.69, 9.86], [-1.47, -8.33, 11.69], [-1.46, -5.48, 12.06], [-2.93, -7.11, 13.91], [-1.54, -9.66, 14.14], [-1.05, -5.61, 16.19], [-2.02, -8.27, 16.19], [-2.46, -9.83, 18.3], [-0.82, -7.15, 18.33], [-4.4, -0.11, 7.4], [-2.94, -2.55, 7.78], [-4.39, -4.28, 9.42], [-4.4, -1.4, 9.86], [-2.93, -3.04, 11.69], [-2.93, -0.2, 12.06], [-4.39, -1.82, 13.91], [-2.74, -4.31, 14.22], [-2.86, -0.48, 16.05], [-4.13, -3.06, 16.23], [-2.14, -4.54, 18.89], [-3.38, -1.79, 18.34], [-0.01, -5.4, 7.4], [-4.41, -7.84, 7.78], [0.0, -9.56, 9.42], [-0.0, -6.69, 9.86], [-4.4, -8.33, 11.69], [-4.39, -5.48, 12.06], [0.0, -7.11, 13.91], [-4.52, -9.54, 14.21], [-3.85, -5.89, 16.38], [-4.88, -8.49, 16.65], [0.49, -9.82, 19.08], [-3.7, -7.23, 18.96], [-1.47, -0.11, 7.4], [-0.01, -2.55, 7.78], [-1.46, -4.28, 9.42], [-1.47, -1.4, 9.86], [-0.0, -3.04, 11.69], [-0.0, -0.2, 12.06], [-1.46, -1.82, 13.91], [0.24, -4.32, 14.29], [-5.6, -0.49, 16.46], [-1.32, -2.91, 16.6], [-5.24, -4.47, 18.27], [-0.34, -1.87, 19.04], [-1.47, -10.69, 7.4], [-0.01, -13.12, 7.78], [-1.46, -14.85, 9.42], [-1.47, -11.98, 9.86], [-0.0, -13.62, 11.69], [-0.0, -10.77, 12.06], [-1.46, -12.4, 13.91], [0.02, -14.9, 14.23], [-0.36, -11.04, 16.5], [-2.02, -13.56, 16.61], [-0.14, -15.07, 18.26], [-1.22, -12.43, 19.05], [-4.4, -10.69, 7.4], [-2.94, -13.12, 7.78], [-4.39, -14.85, 9.42], [-4.4, -11.98, 9.86], [-2.93, -13.62, 11.69], [-2.93, -10.77, 12.06], [-4.39, -12.4, 13.91], [-2.99, -14.84, 14.24], [-3.27, -11.06, 16.04], [1.0, -13.6, 16.18], [-2.98, -15.07, 18.95], [-4.24, -12.4, 18.32], [-2.83, -15.22, 35.8], [-3.12, -13.16, 34.43], [-2.9, -0.24, 34.37], [-3.51, -14.78, 32.68], [-1.06, -14.47, 32.45], [-2.15, -0.72, 31.23], [-1.89, -13.95, 30.16], [-3.99, -14.46, 28.94], [-0.57, -14.76, 28.68], [-5.82, -0.23, 27.11], [-1.91, -15.78, 26.85], [0.18, -15.27, 25.63], [-2.76, -15.26, 24.57], [-3.13, -13.15, 23.33], [-2.89, -0.25, 23.12], [-3.47, -14.79, 21.49], [-4.26, -1.24, 21.34], [-2.27, -0.64, 20.07], [-0.15, -2.0, 35.8], [1.03, -15.8, 34.43], [-4.61, -2.88, 34.37], [-0.82, -1.56, 32.68], [-4.23, -1.26, 32.45], [-3.86, -3.36, 31.23], [-5.07, -0.74, 30.16], [-1.31, -1.25, 28.94], [-3.74, -1.55, 28.68], [-1.67, -2.87, 27.11], [-5.09, -2.57, 26.85], [-2.99, -2.06, 25.63], [-0.08, -2.05, 24.56], [1.02, -15.79, 23.33], [-4.61, -2.89, 23.11], [-0.81, -1.57, 21.51], [-0.13, -3.89, 21.33], [-4.04, -3.31, 20.02], [-3.56, -7.29, 35.8], [-3.85, -5.23, 34.43], [-2.17, -8.16, 34.37], [-4.24, -6.85, 32.68], [-1.79, -6.54, 32.45], [-1.42, -8.65, 31.23], [-2.62, -6.02, 30.16], [-4.73, -6.53, 28.94], [-1.3, -6.83, 28.68], [-5.08, -8.16, 27.11], [-2.65, -7.85, 26.85], [-0.55, -7.35, 25.63], [-3.48, -7.32, 24.57], [-3.87, -5.21, 23.32], [-2.14, -8.16, 23.13], [-4.2, -6.86, 21.49], [-3.49, -9.17, 21.35], [-1.49, -8.6, 20.09], [-1.85, -4.65, 35.8], [-2.14, -2.58, 34.43], [-0.46, -5.52, 34.37], [-2.53, -4.2, 32.68], [-0.08, -3.9, 32.45], [0.29, -6.01, 31.23], [-0.92, -3.38, 30.16], [-3.02, -3.89, 28.94], [-5.45, -4.19, 28.68], [-3.37, -5.51, 27.11], [-0.94, -5.21, 26.85], [-4.7, -4.7, 25.63], [-1.79, -4.68, 24.56], [-2.17, -2.58, 23.32], [-0.45, -5.53, 23.12], [-2.53, -4.22, 21.45], [-1.8, -6.53, 21.33], [0.2, -5.95, 20.08], [0.59, -9.93, 35.8], [0.3, -7.87, 34.43], [-3.88, -10.81, 34.37], [-0.09, -9.49, 32.68], [-3.5, -9.19, 32.45], [-3.13, -11.29, 31.23], [-4.33, -8.67, 30.16], [-0.57, -9.17, 28.94], [-3.01, -9.48, 28.68], [-0.93, -10.8, 27.11], [-4.36, -10.5, 26.85], [-2.26, -9.99, 25.63], [0.67, -9.97, 24.58], [0.29, -7.85, 23.34], [-3.85, -10.82, 23.14], [-0.04, -9.51, 21.54], [0.66, -11.82, 21.35], [-3.2, -11.22, 20.09], [-1.12, -12.58, 35.8], [-1.41, -10.51, 34.43], [0.28, -13.45, 34.37], [-1.8, -12.13, 32.68], [0.65, -11.83, 32.45], [1.02, -13.94, 31.23], [-0.18, -11.31, 30.16], [-2.28, -11.82, 28.94], [-4.72, -12.12, 28.68], [-2.64, -13.44, 27.11], [-0.2, -13.14, 26.85], [-3.97, -12.63, 25.63], [-1.04, -12.62, 24.57], [-1.41, -10.5, 23.34], [0.3, -13.46, 23.13], [-1.75, -12.14, 21.53], [-1.07, -14.46, 21.34], [0.92, -13.88, 20.04]], "relaxed_positions_A": [[-2.94, -5.4, 7.4], [-1.48, -7.84, 7.78], [-2.93, -9.56, 9.42], [-2.93, -6.69, 9.86], [-1.47, -8.33, 11.69], [-1.46, -5.48, 12.06], [-2.93, -7.11, 13.91], [-1.5, -9.65, 14.19], [-1.13, -5.56, 16.22], [-2.08, -8.17, 16.26], [-2.48, -9.78, 18.32], [-0.83, -7.09, 18.39], [-4.4, -0.11, 7.4], [-2.94, -2.55, 7.78], [-4.39, -4.28, 9.42], [-4.4, -1.4, 9.86], [-2.93, -3.04, 11.69], [-2.93, -0.2, 12.06], [-4.39, -1.82, 13.91], [-2.81, -4.3, 14.22], [-2.91, -0.46, 16.05], [-4.18, -3.06, 16.27], [-2.18, -4.51, 18.93], [-3.43, -1.71, 18.37], [-0.01, -5.4, 7.4], [-4.41, -7.84, 7.78], [0.0, -9.56, 9.42], [-0.0, -6.69, 9.86], [-4.4, -8.33, 11.69], [-4.39, -5.48, 12.06], [0.0, -7.11, 13.91], [-4.47, -9.55, 14.22], [-3.93, -5.86, 16.42], [-4.91, -8.52, 16.71], [0.49, -9.82, 19.11], [-3.7, -7.25, 18.96], [-1.47, -0.11, 7.4], [-0.01, -2.55, 7.78], [-1.46, -4.28, 9.42], [-1.47, -1.4, 9.86], [-0.0, -3.04, 11.69], [0.0, -0.2, 12.06], [-1.46, -1.82, 13.91], [0.21, -4.32, 14.33], [-5.64, -0.54, 16.44], [-1.41, -2.88, 16.6], [-5.33, -4.41, 18.3], [-0.35, -1.83, 19.09], [-1.47, -10.69, 7.4], [-0.01, -13.12, 7.78], [-1.46, -14.85, 9.42], [-1.47, -11.98, 9.86], [-0.0, -13.62, 11.69], [0.0, -10.77, 12.06], [-1.46, -12.4, 13.91], [-0.01, -14.89, 14.27], [-0.28, -11.07, 16.46], [-1.86, -13.54, 16.59], [-0.15, -15.05, 18.27], [-1.21, -12.4, 19.08], [-4.4, -10.69, 7.4], [-2.94, -13.12, 7.78], [-4.39, -14.85, 9.42], [-4.4, -11.98, 9.86], [-2.93, -13.62, 11.69], [-2.93, -10.77, 12.06], [-4.39, -12.4, 13.91], [-3.01, -14.85, 14.22], [-3.18, -11.09, 16.06], [1.22, -13.66, 16.24], [-2.98, -15.04, 18.96], [-4.29, -12.34, 18.34], [-2.81, -15.21, 35.89], [-3.1, -13.15, 34.51], [-2.88, -0.22, 34.46], [-3.49, -14.77, 32.77], [-1.04, -14.46, 32.54], [-2.14, -0.71, 31.32], [-1.87, -13.94, 30.24], [-3.97, -14.45, 29.02], [-0.55, -14.75, 28.76], [-5.8, -0.22, 27.2], [-1.9, -15.77, 26.93], [0.2, -15.26, 25.72], [-2.75, -15.24, 24.64], [-3.12, -13.13, 23.39], [-2.89, -0.22, 23.2], [-3.49, -14.76, 21.52], [-4.26, -1.22, 21.41], [-2.27, -0.6, 20.11], [-0.13, -1.99, 35.89], [1.05, -15.79, 34.51], [-4.59, -2.87, 34.46], [-0.81, -1.55, 32.77], [-4.22, -1.25, 32.54], [-3.85, -3.35, 31.32], [-5.05, -0.73, 30.24], [-1.29, -1.23, 29.02], [-3.72, -1.54, 28.76], [-1.65, -2.86, 27.2], [-5.07, -2.56, 26.93], [-2.97, -2.05, 25.72], [-0.08, -2.03, 24.64], [1.02, -15.77, 23.39], [-4.61, -2.87, 23.18], [-0.82, -1.53, 21.55], [-0.14, -3.87, 21.4], [-4.04, -3.28, 20.05], [-3.55, -7.28, 35.89], [-3.84, -5.22, 34.51], [-2.15, -8.15, 34.46], [-4.22, -6.84, 32.77], [-1.77, -6.53, 32.54], [-1.4, -8.64, 31.32], [-2.61, -6.01, 30.24], [-4.71, -6.52, 29.02], [-1.28, -6.82, 28.76], [-5.07, -8.15, 27.2], [-2.63, -7.84, 26.93], [-0.53, -7.34, 25.72], [-3.48, -7.3, 24.64], [-3.87, -5.2, 23.38], [-2.14, -8.14, 23.2], [-4.21, -6.84, 21.53], [-3.5, -9.15, 21.42], [-1.48, -8.59, 20.12], [-1.84, -4.64, 35.89], [-2.13, -2.57, 34.51], [-0.44, -5.51, 34.46], [-2.51, -4.19, 32.77], [-0.06, -3.89, 32.54], [0.3, -6.0, 31.32], [-0.9, -3.37, 30.24], [-3.0, -3.88, 29.02], [-5.43, -4.18, 28.76], [-3.36, -5.5, 27.2], [-0.92, -5.2, 26.93], [-4.68, -4.69, 25.72], [-1.78, -4.67, 24.64], [-2.17, -2.56, 23.37], [-0.45, -5.51, 23.19], [-2.55, -4.19, 21.49], [-1.8, -6.51, 21.4], [0.22, -5.92, 20.15], [0.6, -9.92, 35.89], [0.32, -7.86, 34.51], [-3.86, -10.8, 34.46], [-0.07, -9.48, 32.77], [-3.48, -9.18, 32.54], [-3.11, -11.28, 31.32], [-4.32, -8.66, 30.24], [-0.56, -9.16, 29.02], [-2.99, -9.47, 28.76], [-0.92, -10.79, 27.2], [-4.34, -10.49, 26.93], [-2.24, -9.98, 25.72], [0.67, -9.95, 24.65], [0.3, -7.84, 23.39], [-3.85, -10.79, 23.2], [-0.05, -9.47, 21.57], [0.65, -11.79, 21.42], [-3.19, -11.21, 20.11], [-1.1, -12.57, 35.89], [-1.39, -10.5, 34.51], [0.29, -13.44, 34.46], [-1.78, -12.12, 32.77], [0.67, -11.82, 32.54], [1.04, -13.93, 31.32], [-0.17, -11.3, 30.24], [-2.27, -11.81, 29.02], [-4.7, -12.11, 28.76], [-2.62, -13.43, 27.2], [-0.19, -13.13, 26.93], [-3.95, -12.62, 25.72], [-1.04, -12.6, 24.65], [-1.41, -10.49, 23.4], [0.29, -13.44, 23.2], [-1.76, -12.11, 21.56], [-1.07, -14.43, 21.41], [0.92, -13.87, 20.09]], "largest_force_eV_per_A": 0.045}, "notes_on_the_results": {"warnings": ["The joined cell has rearranged, moving an atom of Ti in Ti by 1.4 Å, and another search could end elsewhere."]}, "run_times": ["structure search with the learned potential PET-MAD and D3 (180 atoms): 205 s on 16 vCPUs (AMD EPYC).", "r²SCAN+rVV10 relaxation of a slab in our DFT code, 3 runs (72 to 180 atoms): 156 to 1,955 s each on 16 vCPUs (Intel Xeon).", "r²SCAN+rVV10 single point of a slab in our DFT code, 3 runs (72 to 180 atoms): 78 to 806 s each on 16 vCPUs (Intel Xeon)."]}